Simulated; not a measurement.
{"formula": "Ni7Pt5", "space_group": "Pmmm", "property": "plasma frequency and Fermi velocity", "method": {"name": "r²SCAN", "program": "The DFT code and BoltzTraP2 26.3.1", "known_error": "In our tests on 28 metals, its plasma frequencies missed the measured ones by 13% in the median and were mostly too high, most of all in the magnets Fe and FeSn, at 1.7 and 2.6 times the measured."}, "notes": ["BoltzTraP2 interpolated the bands from 4095 irreducible k-points. The sums over the Fermi surface are at 300 K, without spin–orbit coupling. The plasma frequency is Drude's, unscreened. All electrons are taken to have one mean free path λ, which isn't calculated. Correlations that make electrons heavier are left out.", "These are the figures of the magnetic order that is given, and can change much with that order.", "The remaining notes are on the crystal's structure and ground state.", "Another structure of this formula, one from Alexandria in space group P2, lies 12 meV per atom below the crystal.", "r²SCAN can give a metal moments that are too large, or that the real one lacks, and can choose the wrong order."], "values": {"plasma_frequency_eV": 5.08, "rms_fermi_velocity_1e5_m_per_s": 3.45, "resistivity_times_mean_free_path_1e-16_ohm_m2": 8.5, "lowest_plasma_frequency_eV": 4.8, "highest_plasma_frequency_eV": 5.45, "resistivity_times_mean_free_path_along_best_axis_1e-16_ohm_m2": 7.67, "resistivity_times_mean_free_path_along_worst_axis_1e-16_ohm_m2": 9.4, "spin_polarisation_of_current_percent": 28}, "structure": {"cell": {"a": 3.692, "b": 5.27, "c": 7.887}, "sites": [["Ni", "1a", 0, 0, 0], ["Ni", "2r", 0, 0.5, 0.3254], ["Ni", "4v", 0.5, 0.2505, 0.1597], ["Pt", "1e", 0, 0.5, 0], ["Pt", "2p", 0.5, 0.2564, 0.5], ["Pt", "2q", 0, 0, 0.3138]], "relaxed_in": "r²SCAN", "starting_structure": "a calculated one from the Alexandria database"}, "ground_state": {"method": "r²SCAN", "program": "dft", "energy_above_hull_meV_per_atom": 36, "magnetic_order": "ferromagnetic"}, "notes_on_the_results": {"notes": ["The plasma frequency is 5.45 eV along b, 4.97 along c and 4.80 along a, with a root mean square of 5.08.", "The resistivity times λ is 7.67 × 10⁻¹⁶ Ω m² along b, 8.61 along a and 9.40 along c, with a harmonic mean of 8.50.", "The mean plasma frequency is 4.06 eV for the majority spin and 3.06 eV for the minority spin, which add in squares. In these sums the two spins have 0.15 and 0.91 states per eV and atom, with root-mean-square velocities of 7.40 and 2.24 × 10⁵ m/s. With one relaxation time, the current's spin polarisation is 28%, in favour of the majority spin."]}, "run_times": {"this_property": ["r²SCAN single point with band energies, 26 runs (12 atoms, 560 k-points, spin-polarised): from 31 s (bands at 96 k-points) to 63 s (bands at 320 k-points) on 16 vCPUs (AMD EPYC), summing to 20 min.", "BoltzTraP2, band interpolation and Boltzmann transport, 4 runs (12 atoms): from 24 s (25 bands, 230 irreducible k-points) to 44 s (25 bands, 1,521 irreducible k-points) on 4 vCPUs (AMD EPYC), summing to 2.0 min.", "BoltzTraP2, band interpolation and Boltzmann transport (12 atoms, 25 bands, 4,095 irreducible k-points): 2.2 min on 32 vCPUs (AMD EPYC).", "Together these used 6.7 vCPU-hours."]}}